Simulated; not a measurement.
{"formula": "BaNiGe", "space_group": "C2/m", "property": "plasma frequency and Fermi velocity", "method": {"name": "r²SCAN", "program": "The DFT code and BoltzTraP2 26.3.1", "known_error": "In our tests on 28 metals, its plasma frequencies missed the measured ones by 13% in the median and were mostly too high, most of all in the magnets Fe and FeSn, at 1.7 and 2.6 times the measured."}, "notes": ["BoltzTraP2 interpolated the bands from 1018 irreducible k-points. The sums over the Fermi surface are at 300 K, without spin–orbit coupling. The plasma frequency is Drude's, unscreened. All electrons are taken to have one mean free path λ, which isn't calculated. Correlations that make electrons heavier are left out."], "structure": {"cell": {"a": 12.429, "b": 4.174, "c": 6.009, "beta": 103.55}, "sites": [["Ba", "4i", 0.1014, 0, 0.3056], ["Ni", "4i", 0.2097, 0, 0.8881], ["Ge", "4i", 0.3696, 0, 0.1834]], "relaxed_in": "r²SCAN", "starting_structure": "a calculated one from the Alexandria database"}, "values": {"plasma_frequency_eV": 2.64, "rms_fermi_velocity_1e5_m_per_s": 3.43, "resistivity_times_mean_free_path_1e-16_ohm_m2": 26.8, "lowest_plasma_frequency_eV": 1.92, "highest_plasma_frequency_eV": 3.25, "resistivity_times_mean_free_path_along_best_axis_1e-16_ohm_m2": 19.9, "resistivity_times_mean_free_path_along_worst_axis_1e-16_ohm_m2": 39.1}, "ground_state": {"method": "r²SCAN", "program": "dft", "energy_above_hull_meV_per_atom": 0, "magnetic_order": "none"}, "notes_on_the_results": {"notes": ["The plasma frequency is 3.25 eV along b, 2.57 at 6° from the normal to the bc plane and 1.92 at 6° from c, with a root mean square of 2.64. On their own k-mesh, these sums have 0.57 states per eV and atom at the Fermi level.", "The resistivity times λ is 19.9 × 10⁻¹⁶ Ω m² along b, 27.9 at 13° from the normal to the bc plane and 39.1 at 13° from c, with a harmonic mean of 26.8."]}, "run_times": {"this_property": ["r²SCAN single point with band energies, 5 runs (6 atoms, 360 k-points): from 7 s (bands at 148 k-points) to 15 s (bands at 384 k-points) on 16 vCPUs, summing to 55 s.", "BoltzTraP2, band interpolation and Boltzmann transport, 3 runs (6 atoms, 4 bands): from 3 s (148 irreducible k-points) to 5 s (1,018 irreducible k-points) on 4 vCPUs (Intel Xeon), summing to 11 s.", "Together these used 15 vCPU-minutes."]}}